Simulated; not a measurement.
{"formula": "Rb3AgSi4", "space_group": "Pmmn", "property": "band gap", "method": {"name": "HSE06, without phonons or spin–orbit coupling, but for the values that name the coupling", "program": "dft", "known_error": "In our tests on 80 compounds of Cu or Ag, HSE06 missed the measured gap by 0.35 eV on average, and was usually too narrow."}, "notes": ["HSE06's band edges were sought on its k-mesh, at points where the ground state's bands lie at or near their edges, and where its own levels pointed to a narrower gap. So a place that symmetry doesn't fix is usually taken from those bands, and is only rough.", "Coordinates of k are in the reciprocal axes of the conventional cell."], "values": {"band_gap_eV": 1.72, "gap_type": "indirect", "valence_top_at": "zone-boundary point k = (0.5, 0.5, 0.5)", "conduction_bottom_at": "zone-boundary point k = (0.5, 0.5, 0)", "least_direct_gap_eV": 1.94, "least_direct_gap_at": "near k = (0.39, 0.46, 0)", "band_gap_with_spin_orbit_eV": 1.72}, "structure": {"origin_choice": 2, "cell": {"a": 6.913, "b": 12.326, "c": 6.055}, "sites": [["Rb", "2a", 0.25, 0.25, 0.072], ["Rb", "4e", 0.25, 0.0186, 0.6622], ["Ag", "2b", 0.25, 0.75, 0.807], ["Si", "4e", 0.25, 0.6464, 0.1752], ["Si", "4f", 0.5674, 0.25, 0.5649]], "relaxed_in": "r²SCAN", "starting_structure": "a calculated one, made by putting other elements into a structure from the Materials Project or the Crystallography Open Database and relaxing it with the learned potential PET-OMat"}, "ground_state": {"method": "r²SCAN", "program": "dft", "energy_above_hull_meV_per_atom": 0, "band_gap_eV": 1.44, "magnetic_order": "none"}, "notes_on_the_results": {"notes": ["Spin–orbit coupling doesn't change the gap in r²SCAN on this structure, and so is taken not to change HSE06's."]}, "run_times": {"this_property": ["HSE06 single point with band energies (16 atoms, 32 k-points, bands at 4 k-points): 15 s on 32 vCPUs (AMD EPYC).", "r²SCAN+SOC single point with band energies (16 atoms, 16 k-points, with a search for the band edges over many further k-points): 24 s on 16 vCPUs (Intel Xeon).", "Together these used 14 vCPU-minutes.", "Of these, the runs added for a study of the band edges with spin–orbit coupling (methods run: r²SCAN+SOC) used 6.4 vCPU-minutes.", "A calculation may also rest on runs that weren't added for it."]}}